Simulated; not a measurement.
{"formula": "CeOI2", "space_group": "R3m", "property": "refractive index and optical absorption", "method": {"name": "r²SCAN with spin–orbit coupling, by independent particles, with the shift that would give HSE06's gap without the coupling, and without excitons, local fields or phonons", "program": "dft"}, "notes": ["Optical spectrum by independent particles, in the DFT code with r²SCAN and spin–orbit coupling, on the structure that r²SCAN+rVV10 relaxed, without excitons, local fields or phonons. Each transition is smeared by 0.1 eV, which limits how well an onset is placed.", "The remaining notes are on the crystal's structure and ground state.", "With spin–orbit coupling a gap in r²SCAN+rVV10 is usually too narrow, so it needn't be nearer the real one than the gap without."], "caution": "Some of these results are doubtful; see the notes after them.", "structure": {"cell": {"a": 3.932, "c": 24.424}, "sites": [["Ce", "3a", 0, 0, 0], ["O", "3a", 0, 0, 0.3333], ["I", "3a", 0, 0, 0.57], ["I", "3a", 0, 0, 0.7633]], "relaxed_in": "r²SCAN+rVV10", "starting_structure": "a calculated one from the Alexandria database"}, "values": {"refractive_index_at_589_nm": null, "onset_of_direct_absorption_at_1_per_μm_eV": null}, "ground_state": {"method": "r²SCAN+rVV10", "program": "dft", "energy_above_hull_meV_per_atom": 30, "magnetic_order": "none"}, "notes_on_the_results": {"notes": ["Since the unshifted direct gap with the coupling is so narrow, none of the figures in these notes is given as a value.", "Every transition is moved up by 0.59 eV, which without the coupling would make the least direct gap 0.94 eV, as in HSE06. The coupling narrows r²SCAN's least direct gap by 0.27 eV, to 0.08 eV, which the shift makes 0.67 eV. It narrows r²SCAN's band gap by 0.30 eV, and the same change turns the 0.93 eV in HSE06 into 0.62 eV.", "Averaged over polarisations, absorption reaches 1 per μm (10⁴ cm⁻¹) at 0.67 eV, which is 0.05 eV above the band gap of 0.62 eV, and 10 per μm at 0.91 eV. At 589 nm (2.10 eV) it is 29 per μm.", "Some polarisation reaches 1 per μm at 0.67 eV, and at 0.80 eV all of them do, a spread of 0.13 eV. By axis, it is first reached at 0.67 eV across c and 0.80 eV along c.", "Up to 8 eV, the mean ε₂, smoothed by 0.1 eV, has peaks of 8.2 at 1.0 eV and 6.2 at 6.5 eV.", "With the ions held, the mean permittivity is 11.49 in the static limit, for a long-wave index of 3.39 and a birefringence of 0.410. At 589 nm the mean refractive index is 2.72 (2.55 across c and 3.05 along c), with a birefringence of 0.501. That photon's energy lies above the direct gap, so the index there is the real part of a complex one, and can change fast with the wavelength. The mean index doesn't rise from 656 nm to 486, where it is 2.82 and 2.09, so it has no Abbe number.", "Sunlight (AM1.5G) offers 61.4 mA/cm² above the band gap of 0.62 eV, of which a film 500 nm thick on a mirror, with no reflection at its front, absorbs 60.8. With only the radiative loss of a perfect absorber with that gap, the film's efficiency would be 19.8%.", "Without the coupling, by the same functional and shift, absorption would reach 1 per μm at 0.96 eV, which is 0.03 eV above its band gap of 0.93 eV; the spread between polarisations would be 0.20 eV; at 589 nm the absorption would be 34 per μm and the index 2.68; the film's efficiency would be 29.6%.", "Local fields would lower the index and the absorption most for light polarised perpendicular to its layers. The shift exceeds the unshifted direct gap with the coupling, so the strength of the absorption near the edge is uncertain. The coupling could be strong enough here to have inverted the bands, which this crystal's symmetry wouldn't show. If it has, this isn't an ordinary insulator's spectrum. With the coupling the unshifted direct gap is under 0.15 eV. In this sum one k-point at so narrow a gap stands for its whole cell of the mesh, or is missed, so the absorption near the edge and the permittivity can be out several times over. r²SCAN misplaces the f levels of Ce, so the transitions from or to them are unreliable.", "The remaining notes are on the crystal's structure and ground state.", "The crystal's relaxation began in space group Cm with 4 atoms in the primitive cell, and ended within 0.03 Å of the higher symmetry of space group R3m.", "In r²SCAN+rVV10, a gap as narrow as this crystal's is often half the real one, or less.", "Spin–orbit coupling takes the ground state's density of states at the Fermi level from 0.00 to 0.76 per eV per atom."], "on_the_method": {"known_error": "Our tests don't cover a spectrum that fails its checks."}}, "run_times": {"this_property": ["r²SCAN single point, 2 runs (4 atoms): 10 s (100 k-points) and 20 s (384 k-points) on 4 vCPUs (Intel Xeon).", "r²SCAN single point with band energies, 2 runs (4 atoms, 200 k-points): 24 s (bands at 48 k-points) and 36 s (bands at 316 k-points) on 4 vCPUs (Intel Xeon).", "HSE06 single point with band energies (4 atoms, 147 k-points, bands at 7 k-points): 2.1 min on 16 vCPUs (Intel Xeon).", "HSE06 single point (4 atoms, 147 k-points): 59 s on 16 vCPUs (Intel Xeon).", "r²SCAN+SOC single point with band energies (4 atoms, 147 k-points, with a search for the band edges over many further k-points): 11 s on 16 vCPUs (Intel Xeon).", "r²SCAN+SOC ground state and band symmetries (4 atoms, 8×8×8 k-mesh): 17 s on 16 vCPUs (AMD EPYC).", "r²SCAN+SOC single point with independent-particle optics (4 atoms, 288 k-points, 7,776-point k-mesh for the optics, 66 empty bands): 17 min on 32 vCPUs (Intel Xeon).", "r²SCAN single point with independent-particle optics (4 atoms, 288 k-points, 7,776-point k-mesh for the optics, 59 bands): 76 s on 16 vCPUs (Intel Xeon).", "r²SCAN single point with independent-particle optics (4 atoms, 288 k-points, 59 bands, k·p interpolation between the k-points): 2.0 min on 4 vCPUs (Intel Xeon).", "Together these used 11 vCPU-hours."]}}